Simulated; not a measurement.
{"formula": "Sn2Nb2O7", "space_group": "Fd-3m", "property": "refractive index and optical absorption", "method": {"name": "r²SCAN by independent particles, moved to HSE06's gap, without excitons, local fields, phonons or spin–orbit coupling", "program": "dft", "known_error": "In our tests on 54 crystals with direct gaps over 1.2 eV, it missed the refractive index measured below the gap by 3% on average, while Abbe numbers were about a quarter too high, and absorption near the edge was often only half the measured."}, "notes": ["The onsets share the error of HSE06's gap. In our tests on 31 oxides and halides of Zn, Cd, Ga, In, Ge, Sn or Sb, HSE06's gap was nearly always narrower than the measured one, by 0.55 eV on average."], "caution": "Some of these results are doubtful; see the notes after them.", "structure": {"origin_choice": 2, "cell": {"a": 10.618}, "sites": [["Sn", "16c", 0, 0, 0], ["Nb", "16d", 0.5, 0.5, 0.5], ["O", "8a", 0.125, 0.125, 0.125], ["O", "48f", 0.4363, 0.125, 0.125]], "relaxed_in": "r²SCAN", "starting_structure": "a calculated one from the Materials Project"}, "values": {"refractive_index_at_long_wavelengths": 2.86, "electronic_permittivity": 8.16, "refractive_index_at_589_nm": 1.94, "abbe_number": null, "onset_of_direct_absorption_at_1_per_μm_eV": 1.8, "onset_above_band_gap_eV": 0.23, "onset_of_direct_absorption_at_10_per_μm_eV": 1.82, "direct_absorption_at_589_nm_per_μm": 39, "efficiency_of_an_ideal_solar_cell_0.5_μm_thick_by_direct_absorption_percent": 22.9}, "ground_state": {"method": "r²SCAN", "program": "dft", "energy_above_hull_meV_per_atom": 144, "magnetic_order": "none"}, "notes_on_the_results": {"notes": ["Every transition is moved up by 0.55 eV, which makes the least direct gap 1.80 eV, as in HSE06. The band gap in HSE06 is 1.57 eV, and without phonons nothing is absorbed between the two.", "The transition across r²SCAN's least direct gap, at X, is weak: its Kane energy 2|p|²/m is 0.66 eV, as a mean over polarisations. Several states lie at each end, and the Kane energy is summed over those at one end. The first transition at that point whose mean Kane energy is 1 eV or more lies 1.50 eV higher. But absorption is strong just above that gap, so the transition across the least direct gap doesn't describe the edge.", "Up to 9 eV, the mean ε₂, smoothed by 0.1 eV, has peaks of 13 at 1.9 eV, 4.4 at 3.8 eV, 14 at 5.3 eV and 5.6 at 8.4 eV.", "Light of 589 nm lies above the direct gap, so the index there is the real part of a complex one, which we haven't tested and which can change fast with the wavelength. The index doesn't rise from 656 nm to 486, where it is 4.56 and 2.56, so it has no Abbe number.", "Sunlight (AM1.5G) offers 26.6 mA/cm² above the band gap of 1.57 eV, of which a film 500 nm thick on a mirror, with no reflection at its front, absorbs 19.7 by direct transitions. With only the radiative loss of a perfect absorber with that gap, a film's efficiency would be 22.9%.", "Spin–orbit coupling, which is left out, narrows the least direct gap by 0.06 eV, and may move the onsets by as much.", "The remaining notes are on the crystal's structure and ground state.", "At its size, the gap in r²SCAN is typically 20 to 40% too narrow, by our tests, and can be under half the real one."]}, "run_times": {"this_property": ["HSE06 single point (22 atoms, 4×4×4 k-mesh): 17 s on 16 vCPUs (AMD EPYC).", "r²SCAN single point with independent-particle optics (22 atoms, 4×4×4 k-mesh, 181 bands, k·p interpolation between the k-points): 46 s on 4 vCPUs (AMD EPYC).", "r²SCAN single point with independent-particle optics (22 atoms, 4×4×4 k-mesh, 1 k-point for the optics, 49 empty bands): 14 s on 4 vCPUs (AMD EPYC).", "Together these used 8.5 vCPU-minutes."]}}